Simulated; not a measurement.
{"formula": "NiF2", "space_group": "P4_2/mnm", "property": "vacancy", "of": {"defect": "Ni vacancy", "charge": 0}, "method": {"name": "r²SCAN+U (U = 2.4 eV on Ni) supercell, relaxed in a fixed cell", "program": "dft", "known_error": ""}, "notes": ["It is in an antiferromagnetic supercell of 96 atoms that repeats every 11.2 Å.", "With a U, the energy of elemental Ni has a shift that is fitted to measured formation enthalpies.", "In the compound the chemical potential of Ni is at most its element's, and wherever it is lower, the vacancy costs less by as much.", "Only the neutral defect was calculated, though in a crystal with a gap a charged one may cost less.", "The remaining notes are on the crystal's structure and ground state.", "In our tests on five chlorides and bromides, the gap in r²SCAN with a U was up to 1.5 eV too narrow. We have tested no fluoride, whose gap may be several eV too narrow.", "r²SCAN+U can choose the wrong magnetic order, or give one to a crystal that really has none."], "structure": {"cell": {"a": 4.663, "c": 3.073}, "sites": [["Ni", "2a", 0, 0, 0], ["F", "4f", 0.303, 0.303, 0]], "relaxed_in": "r²SCAN+U (U = 2.4 eV on Ni)", "starting_structure": "a measured one from the Crystallography Open Database"}, "values": {"formation_energy_with_its_atom_put_in_its_element_eV": 7.2, "element_as": "Ni's fitted energy", "change_of_net_moment_muB": null}, "ground_state": {"method": "r²SCAN+U", "program": "dft", "energy_above_hull_meV_per_atom": 0, "magnetic_order": "antiferromagnetic"}, "notes_on_the_results": {"notes": ["Relaxing moves the nearest atoms: 6 F by 0.08 to 0.19 Å outwards.", "It has a net moment of 0.86 μB. This cell's electrons don't divide between the spins in whole numbers, as a lone defect's would, so its moment is unsure. The crystal's gap in r²SCAN+U is 4.77 eV, and the vacancy leaves 2.0 empty states in it, about 3.0 eV above the valence band, and 2.0 empty states in it, about 3.9 eV above the valence band, and 2.0 empty states about 0.2 eV above the valence band. Its filled levels lie up to about 0.2 eV above the valence band.", "If Ni's charge in the crystal is +2, as was assumed, its vacancy leaves two holes. A U can hold them on single atoms, so relaxations were started with them on chosen atoms, and with none chosen. In the lowest, they go partly to 2 Ni at 3.1 Å from the empty site. The moment within those atoms' spheres is 2.0 μB, against 1.7 in the crystal. Of the three starts, one ended in that state. The start on 2 Ni at 3.1 Å ended with them on no single atom with a U, 0.13 eV higher, and with a net moment of 4.0 μB in the cell against the lowest's 0.9. The start on 1 Ni at 3.1 Å and 1 Ni at 4.7 Å didn't finish, and might be lower. No start put a lone hole on a single anion. Other placements may be lower.", "A learned potential (PET-OMat) gave DFT its first guess, and found no other low minimum by pushing the atoms around this vacancy. Two further starting structures for DFT had a new bond between two of the vacancy's anions. Those gave no clearly lower form. Also relaxed: the same site from a starting structure with bonded anions, 0.05 eV higher (its largest move is F's 0.25 Å)."]}, "run_times": {"this_property": ["The learned potential PET-OMat, relaxations of a supercell with a vacancy (95 atoms, 1 defect position): 55 s on 16 vCPUs (AMD EPYC).", "r²SCAN+U relaxation in a fixed cell, 11 runs (4 k-points, spin-polarised): from 35 s (96 atoms, 4 steps) to 4.5 min (95 atoms, 12 steps) on 16 vCPUs (AMD EPYC), summing to 26 min.", "r²SCAN+U relaxation in a fixed cell, with its SCF unconverged (95 atoms, 4 k-points, spin-polarised): 11 min on 16 vCPUs (AMD EPYC).", "r²SCAN+U single point, 2 runs (6 atoms, spin-polarised): 5 s (64 k-points) and 9 s (432 k-points) on 4 vCPUs (AMD EPYC).", "r²SCAN+U single point, 2 runs (95 atoms, 3×3×3 k-mesh, spin-polarised): 82 s to 2.4 min each on 16 vCPUs (AMD EPYC).", "Together these used 11 vCPU-hours.", "Its runs, timed or not, include those on the perfect crystal, but not any shared ones behind its element's energy."]}}